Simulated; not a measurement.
{"property": "binding energies and charge levels of a defect pair", "host": "monoclinic HfO₂", "formula": "HfO2", "space_group": "P2_1/c", "defect": "N on a site of O next to an interstitial Li", "symbol": "N_O–Li_i", "method": "The defects' values and the gaps are calculated by DFT, and not measured. The main ones are the hybrid HSE06's, with PBE0's and r²SCAN's beside them where those were obtained. The program is the DFT code, a plane-wave PAW code, at 420 eV, with one mean-value k-point in each supercell. In every functional the cell is held at r²SCAN's lattice, and the host's sites and the distances between them are r²SCAN's. At each charge r²SCAN relaxed many starts in the small cell (sites, bonds made or broken, spins and random moves), and the best of those in the main cell. HSE06 then relaxed the best few at the charges that might be stable, with further starts where a carrier might settle on one atom. PBE0, whose gap is wider, relaxed HSE06's lowest states again. Charged cells have Kumagai and Oba's correction (Phys. Rev. B 89, 195205), by our own code, with the static permittivity. Band edges are the perfect crystal's in the same functional, a hybrid's from a coarse mesh plus r²SCAN's change to a fine one, and they aren't shifted to the measured gap. As a check of the size, r²SCAN's lowest structures were relaxed again in the large cell. There is no spin–orbit coupling, dispersion term or vibrational energy. Each run's spin is collinear and fixed. Open shells with no net spin were tried only on dangling bonds in a covalent crystal, or where some moments had turned over by themselves. Holes on separate anions were mostly tried only with parallel spins, so their net spin is undecided.", "known_error": "Against 60 measured levels of pairs, most of them in Si and none a deep one in an oxide, this method's HSE06 missed by 0.09 eV on average and by at most 0.42, so close levels or spins may be in the wrong order, and 14 of the 60 came out metastable or at or beyond a band's edge. Against 18 measured binding energies HSE06 missed by 0.21 eV on average and by at most 0.74, nearly always binding too strongly. Other functionals' values weren't checked against measurements. Levels in wide-gap oxides and nitrides are probably less sure, since they move with the share of exact exchange. The large cell moved about 95% of r²SCAN's levels and bindings by 0.09 eV or less, though it tends to move a layered host's further. Searching 61 defects again, with three times the random moves, found a lower state in HSE06 for 5 of them, by 0.2 to 0.5 eV, and at 7 of 183 stable charges.", "definitions": "The two parts are nearest neighbours of their kinds of site, and an interstitial lies beside its partner or on an atom beside it. A binding energy is the separate parts' energy less the pair's, so it's positive where they attract. At a fixed charge the parts share it in the cheapest way that their counted states allow, which may leave a hole (h⁺) or an electron (e⁻) to the crystal. At a given Fermi level each has its own stable charge, and electrons come and go at that level. A neutral defect is the lowest of its neutral state and its charged ones with their carriers given to the crystal, at the band's edge or self-trapped. Each charge has the lowest sites, shape and spin that were found for it, so a level may join states on unlike sites. Levels are thermodynamic. Stable charges, structures and unlabelled values are HSE06's. A level at or just beyond an edge is of a localised state, and may lie inside the real gap, above all where HSE06's is too narrow. Another functional's values are for the same charges, from its own valence band, and may lie outside its own gap. They're left out where no such state was obtained in it, or its lowest isn't counted. A state isn't counted if a carrier has over 30% of its weight spread on the far half of the atoms, so shallow, hydrogen-like levels are missing, and such a donor or acceptor shows as charged across the gap. Nor is one in which the host breaks down at an extreme charge, by joining its anions with more holes than the parts bring or by further atoms leaving their sites, though most that have a milder charge's shape do count, as do most pairs with v_O at +2. Such states weren't searched in full. A state's energy is its cell's less the perfect cell's, with its electrons exchanged at the valence band's top and no reservoir for its atoms. Its nearest atoms are in Å from its middle. An atom's moment is the spin in its share of the cell, which can be a neighbour's dangling bond's. A small v is a vacancy.", "notes_with_values_in_HSE06_unless_they_name_another_method": ["Some of these results are doubtful; see the notes after them."], "band_gap_eV": {"HSE06": 5.69, "PBE0": 6.45, "r2SCAN": 4.59}, "binding_energies": {"at_fixed_charge": [{"reaction": "N_O(+5) + Li_i(+1) → N_O–Li_i(+6)", "binding_eV": {"HSE06": -0.32, "PBE0": -0.32, "r2SCAN": -0.31, "r2SCAN_in_the_large_cell": -0.44}}, {"reaction": "N_O(+4) + Li_i(+1) → N_O–Li_i(+5)", "binding_eV": {"HSE06": -0.37, "PBE0": -0.36, "r2SCAN": -0.35, "r2SCAN_in_the_large_cell": -0.42}}, {"reaction": "N_O(+2) + Li_i(+1) → N_O–Li_i(+3)", "binding_eV": {"HSE06": -0.48, "PBE0": -0.48, "r2SCAN": -0.45, "r2SCAN_in_the_large_cell": -0.45}}, {"reaction": "N_O(+1) + Li_i(+1) → N_O–Li_i(+2)", "binding_eV": {"HSE06": -0.08, "PBE0": -0.09, "r2SCAN": -0.1, "r2SCAN_in_the_large_cell": -0.1}}, {"reaction": "N_O(-1) + Li_i(+1) → N_O–Li_i(0)", "binding_eV": {"HSE06": 0.38, "PBE0": 0.38, "r2SCAN": 0.35, "r2SCAN_in_the_large_cell": 0.36}}, {"reaction": "N_O(-1) + Li_i(-1) → N_O–Li_i(-2)", "binding_eV": {"HSE06": -0.04, "PBE0": -0.04, "r2SCAN": -0.05, "r2SCAN_in_the_large_cell": -0.04}}], "by_fermi_level_in_HSE06": [{"fermi_level": "the host's own trapped hole's", "reaction": "N_O(+6) + Li_i(+1) + e⁻ → N_O–Li_i(+6)", "binding_eV": {"HSE06": -0.43}}, {"fermi_level": "mid-gap", "reaction": "N_O(-1) + Li_i(+1) → N_O–Li_i(0)", "binding_eV": {"HSE06": 0.38}}, {"fermi_level": "the conduction band's bottom", "reaction": "N_O(-1) + Li_i(-1) → N_O–Li_i(-2)", "binding_eV": {"HSE06": -0.04}}], "between_neutral_defects_in_HSE06": {"binding_eV": {"HSE06": 4.22}, "with_their_carriers_in_the_crystal": []}}, "stable_charges_in_HSE06": [6, 5, 3, 2, 0, -2], "charge_transition_levels": [{"transition": "(+6/+5)", "above_valence_band_eV": {"HSE06": 0.59, "PBE0": 0.95, "r2SCAN": -0.11, "r2SCAN_in_the_large_cell": -0.16}, "below_conduction_band_in_HSE06_eV": 5.1}, {"transition": "(+5/+3)", "above_valence_band_eV": {"HSE06": 1.32, "PBE0": 1.7, "r2SCAN": 0.48, "r2SCAN_in_the_large_cell": 0.44}, "below_conduction_band_in_HSE06_eV": 4.37}, {"transition": "(+3/+2)", "above_valence_band_eV": {"HSE06": 1.42, "PBE0": 1.81, "r2SCAN": 0.75, "r2SCAN_in_the_large_cell": 0.74}, "below_conduction_band_in_HSE06_eV": 4.27}, {"transition": "(+2/0)", "above_valence_band_eV": {"HSE06": 1.43, "PBE0": 1.82, "r2SCAN": 0.62, "r2SCAN_in_the_large_cell": 0.63}, "below_conduction_band_in_HSE06_eV": 4.25}, {"transition": "(0/-2)", "above_valence_band_eV": {"HSE06": 5.63, "PBE0": 6.03, "r2SCAN": 4.81, "r2SCAN_in_the_large_cell": 4.8}, "below_conduction_band_in_HSE06_eV": 0.06}], "levels_of_metastable_charges_between": [{"transition": "(+5/+4)", "above_valence_band_eV": {"HSE06": 1.38, "r2SCAN": 0.63}, "below_conduction_band_in_HSE06_eV": 4.31}, {"transition": "(+4/+3)", "above_valence_band_eV": {"HSE06": 1.26, "r2SCAN": 0.33}, "below_conduction_band_in_HSE06_eV": 4.43}, {"transition": "(+2/+1)", "above_valence_band_eV": {"HSE06": 1.46, "PBE0": 1.83, "r2SCAN": 0.5, "r2SCAN_in_the_large_cell": 0.52}, "below_conduction_band_in_HSE06_eV": 4.23}, {"transition": "(+1/0)", "above_valence_band_eV": {"HSE06": 1.41, "PBE0": 1.81, "r2SCAN": 0.74, "r2SCAN_in_the_large_cell": 0.74}, "below_conduction_band_in_HSE06_eV": 4.27}, {"transition": "(0/-1)", "above_valence_band_eV": {"HSE06": 5.65, "PBE0": 6.06, "r2SCAN": 4.83, "r2SCAN_in_the_large_cell": 4.82}, "below_conduction_band_in_HSE06_eV": 0.04}, {"transition": "(-1/-2)", "above_valence_band_eV": {"HSE06": 5.61, "PBE0": 6.01, "r2SCAN": 4.8, "r2SCAN_in_the_large_cell": 4.79}, "below_conduction_band_in_HSE06_eV": 0.08}], "parts_alone": {"N_O": {"stable_charges_in_HSE06": [6, 5, 4, 2, -1], "charge_transition_levels": [{"transition": "(+6/+5)", "above_valence_band_eV": {"HSE06": 0.22, "PBE0": 0.6, "r2SCAN": -0.72, "r2SCAN_in_the_large_cell": -0.7}, "below_conduction_band_in_HSE06_eV": 5.47}, {"transition": "(+5/+4)", "above_valence_band_eV": {"HSE06": 0.53, "PBE0": 0.91, "r2SCAN": -0.15, "r2SCAN_in_the_large_cell": -0.15}, "below_conduction_band_in_HSE06_eV": 5.15}, {"transition": "(+4/+2)", "above_valence_band_eV": {"HSE06": 1.26, "PBE0": 1.64, "r2SCAN": 0.43, "r2SCAN_in_the_large_cell": 0.42}, "below_conduction_band_in_HSE06_eV": 4.43}, {"transition": "(+2/-1)", "above_valence_band_eV": {"HSE06": 1.71, "PBE0": 2.1, "r2SCAN": 0.93, "r2SCAN_in_the_large_cell": 0.94}, "below_conduction_band_in_HSE06_eV": 3.97}], "levels_of_metastable_charges_between": [{"transition": "(+4/+3)", "above_valence_band_eV": {"HSE06": 1.31, "PBE0": 1.7, "r2SCAN": 0.51, "r2SCAN_in_the_large_cell": 0.51}, "below_conduction_band_in_HSE06_eV": 4.37}, {"transition": "(+3/+2)", "above_valence_band_eV": {"HSE06": 1.21, "PBE0": 1.58, "r2SCAN": 0.35, "r2SCAN_in_the_large_cell": 0.33}, "below_conduction_band_in_HSE06_eV": 4.48}, {"transition": "(+2/+1)", "above_valence_band_eV": {"HSE06": 1.81, "PBE0": 2.2, "r2SCAN": 1.09, "r2SCAN_in_the_large_cell": 1.09}, "below_conduction_band_in_HSE06_eV": 3.87}, {"transition": "(+1/0)", "above_valence_band_eV": {"HSE06": 1.75, "PBE0": 2.12, "r2SCAN": 0.8, "r2SCAN_in_the_large_cell": 0.82}, "below_conduction_band_in_HSE06_eV": 3.94}, {"transition": "(0/-1)", "above_valence_band_eV": {"HSE06": 1.58, "PBE0": 1.98, "r2SCAN": 0.89, "r2SCAN_in_the_large_cell": 0.9}, "below_conduction_band_in_HSE06_eV": 4.11}]}, "Li_i": {"stable_charges_in_HSE06": [1, -1], "charge_transition_levels": [{"transition": "(+1/-1)", "above_valence_band_eV": {"HSE06": 5.42, "PBE0": 5.82, "r2SCAN": 4.61, "r2SCAN_in_the_large_cell": 4.6}, "below_conduction_band_in_HSE06_eV": 0.27}], "levels_of_metastable_charges_between": [{"transition": "(+1/0)", "above_valence_band_eV": {"HSE06": 5.43, "PBE0": 5.83, "r2SCAN": 4.58, "r2SCAN_in_the_large_cell": 4.58}, "below_conduction_band_in_HSE06_eV": 0.26}, {"transition": "(0/-1)", "above_valence_band_eV": {"HSE06": 5.41, "PBE0": 5.81, "r2SCAN": 4.65, "r2SCAN_in_the_large_cell": 4.63}, "below_conduction_band_in_HSE06_eV": 0.28}]}}, "states": [{"method": "HSE06", "charge": 6, "stable_for_fermi_levels_eV": [0.0, 0.59], "net_spin_μB": 0, "structure": "One N lies between the sites, with 2 O at 1.24 to 1.25 Å and 2 Hf at 2.37 to 2.69 Å. One Li lies between the sites, with 4 O at 1.79 to 2.07 Å and 3 Hf at 2.52 to 2.68 Å. A 3-fold site of O is empty, 4.13 Å from the N and 2.45 Å from the Li. Those two atoms are 4.28 Å apart.", "energy_eV": {"HSE06": -28.36}, "of_which_Kumagai_Oba_correction_eV": 3.24, "nearest_atoms": ["N -0.44 1.42 2.23", "Li 0.30 -1.77 -0.52", "O -0.74 0.53 3.03", "O -1.08 2.47 2.43", "O -0.25 -0.57 0.70", "O -0.81 -3.10 -0.02", "O 1.97 -2.63 -1.04", "O -0.37 -2.00 -2.46", "O 2.07 -0.09 -0.96", "Hf -1.81 1.52 -2.02", "Hf 0.93 1.15 0.31", "Hf 1.54 -1.27 -2.65", "O 1.62 2.57 1.63", "O -0.82 2.05 -0.21", "O 0.52 -0.35 -4.16", "O 1.53 -2.71 1.54", "O -0.38 2.74 -2.74", "Hf -2.10 -1.56 0.66", "Hf 0.93 -4.28 0.18", "Hf -2.86 1.41 3.40", "O 1.05 2.58 4.20", "O 2.01 -0.01 1.80", "O 1.94 2.54 -0.98", "O -2.26 0.00 -3.38", "Hf 0.56 -1.34 2.71", "O -2.65 -0.08 -0.76"], "next_state_found": {"method": "HSE06", "higher_by_eV": {"HSE06": 0.23}, "net_spin_μB": 0, "structure": "One Li lies between the sites, with 4 O at 1.75 to 2.12 Å and 4 Hf at 2.59 to 2.73 Å. One N lies between the sites, with 2 O at 1.24 to 1.25 Å and 2 Hf at 2.46 to 2.73 Å. A 3-fold site of O is empty, 2.56 Å from the Li and 2.19 Å from the N. Those two atoms are 4.35 Å apart. Of the host's other atoms, these have drawn apart: Hf–O from 2.14 to 2.87 Å."}}, {"method": "HSE06", "charge": 5, "stable_for_fermi_levels_eV": [0.59, 1.32], "net_spin_μB": 1, "structure": "One N lies between the sites, with 2 O at 1.33 to 1.34 Å and 4 Hf at 2.31 to 2.94 Å. One Li lies between the sites, with 4 O at 1.79 to 2.08 Å and 3 Hf at 2.52 to 2.67 Å. A 3-fold site of O is empty, 4.14 Å from the N and 2.45 Å from the Li. Those two atoms are 4.28 Å apart. Its largest moments, in μB, are 0.66 on N, 0.15 on O and 0.12 on O.", "energy_eV": {"HSE06": -27.775}, "of_which_Kumagai_Oba_correction_eV": 2.293, "nearest_atoms": ["N -0.41 1.42 2.24", "Li 0.28 -1.78 -0.52", "O -0.74 0.54 3.19", "O -1.06 2.58 2.47", "O -0.26 -0.59 0.71", "O -0.83 -3.11 -0.03", "O 1.96 -2.64 -1.04", "O -0.39 -2.01 -2.48", "O 2.03 -0.09 -0.96", "Hf -1.82 1.52 -2.03", "Hf 0.88 1.16 0.35", "Hf 1.52 -1.27 -2.66", "O 1.63 2.58 1.61", "O -0.84 2.06 -0.25", "O 1.50 -2.70 1.55", "O 0.51 -0.35 -4.17", "Hf -2.78 1.40 3.33", "O -0.39 2.75 -2.76", "Hf 0.91 -4.28 0.18", "Hf -2.11 -1.57 0.66", "O 1.08 2.59 4.21", "O 2.01 -0.02 1.80", "Hf 0.52 -1.30 2.72", "O 1.92 2.54 -0.99", "O -2.26 0.00 -3.39", "Hf 0.59 4.13 2.82"], "next_state_found": {"method": "HSE06", "higher_by_eV": {"HSE06": 0.13}, "net_spin_μB": 1, "structure": "One Li lies between the sites, with 4 O at 1.75 to 2.16 Å and 4 Hf at 2.60 to 2.72 Å. One N lies between the sites, with 2 O at 1.34 to 1.35 Å and 2 Hf at 2.42 to 2.60 Å. A 3-fold site of O is empty, 2.60 Å from the Li and 2.12 Å from the N. Those two atoms are 4.32 Å apart. Its largest moments, in μB, are 0.65 on N, 0.17 on O and 0.12 on O."}}, {"method": "HSE06", "charge": 4, "stable_for_fermi_levels_eV": null, "net_spin_μB": 0, "structure": "One N lies 0.98 Å from a 3-fold site of O, with 2 O at 1.44 to 1.45 Å and 3 Hf at 2.09 to 2.81 Å. One Li lies between the sites, with 4 O at 1.81 to 2.19 Å and 4 Hf at 2.53 to 2.85 Å. Those two atoms are 4.10 Å apart. Of the host's other atoms, these have drawn apart: Hf–O from 2.04 to 2.73 Å.", "energy_eV": {"HSE06": -26.398}, "of_which_Kumagai_Oba_correction_eV": 1.473}, {"method": "HSE06", "charge": 3, "stable_for_fermi_levels_eV": [1.32, 1.42], "net_spin_μB": 1, "structure": "One Li lies between the sites, with 5 O at 1.80 to 2.27 Å, 1 N at 2.28 Å and 3 Hf at 2.60 to 2.70 Å. One N lies 0.76 Å from a 3-fold site of O, with 1 O at 1.37 Å, 3 Hf at 2.15 to 2.82 Å and 1 Li at 2.28 Å. Those two atoms are 2.28 Å apart. Its largest moments, in μB, are 0.70 on N and 0.18 on O.", "energy_eV": {"HSE06": -25.143}, "of_which_Kumagai_Oba_correction_eV": 0.928, "nearest_atoms": ["Li 0.31 0.73 0.82", "N -0.31 -0.73 -0.82", "O -0.60 0.54 -1.25", "O -0.39 -0.52 1.90", "O -0.92 2.04 0.97", "O 1.85 1.57 0.02", "Hf 1.54 0.12 -1.49", "O 1.39 1.67 2.58", "Hf -1.81 -2.47 -0.95", "O 0.54 -0.52 -3.25", "Hf 0.80 3.25 1.26", "O -2.38 -1.02 -2.39", "O 2.25 -0.95 0.23", "Hf -2.22 0.55 1.73", "O -2.82 -0.91 0.28", "Hf 0.84 -2.12 1.35", "Hf 3.05 0.57 1.70", "O -0.90 -3.04 0.87"], "next_state_found": {"method": "HSE06", "higher_by_eV": {"HSE06": 0.04}, "net_spin_μB": 1, "structure": "One O lies between the sites, with 1 N at 1.34 Å, 1 Li at 1.94 Å, 2 Hf at 2.12 to 2.77 Å and 4 O at 2.62 to 2.74 Å. One N lies 0.38 Å from a 3-fold site of O, with 1 O at 1.34 Å and 3 Hf at 2.19 to 2.39 Å. One Li lies between the sites, with 5 O at 1.81 to 2.14 Å and 4 Hf at 2.59 to 2.79 Å. A 3-fold site of O is empty, 1.32 Å from the O, 2.51 Å from the N and 2.65 Å from the Li. Its largest moments, in μB, are 0.64 on N and 0.22 on O."}}, {"method": "HSE06", "charge": 2, "stable_for_fermi_levels_eV": [1.42, 1.43], "net_spin_μB": 0, "structure": "One N lies 0.56 Å from a 3-fold site of O, with 1 O at 1.50 Å and 3 Hf at 2.16 to 2.17 Å. One Li lies between the sites, with 4 O at 1.78 to 2.15 Å and 5 Hf at 2.62 to 2.79 Å. Those two atoms are 3.14 Å apart. Of the host's other atoms, these have drawn apart: O–Hf from 2.14 to 3.06 Å.", "energy_eV": {"HSE06": -23.727}, "of_which_Kumagai_Oba_correction_eV": 0.415, "nearest_atoms": ["N -0.32 0.43 -1.47", "Li 0.32 -0.43 1.47", "O -0.18 0.98 -2.86", "O -0.93 0.83 1.37", "O -0.49 -1.65 2.52", "O 1.77 0.45 0.56", "O 1.33 0.54 3.11", "Hf 1.22 -1.01 -0.99", "Hf -1.76 1.65 -0.43", "Hf -1.42 -0.67 -2.99", "O -0.10 -2.28 -0.06", "O 0.38 -1.69 -2.78", "Hf 0.72 2.14 1.77", "O 2.28 -2.03 0.80", "O -2.91 0.56 -2.01", "Hf -2.28 -0.56 2.25", "O 2.34 0.56 -2.04", "Hf 2.99 -0.56 2.21", "Hf 0.74 -3.17 1.78", "O -0.09 2.82 -0.04", "O 1.82 -2.09 3.41", "Hf 0.27 -0.98 4.41"], "next_state_found": {"method": "HSE06", "higher_by_eV": {"HSE06": 0.08}, "net_spin_μB": 0, "structure": "One Li lies between the sites, with 4 O at 1.84 to 2.03 Å and 3 Hf at 2.58 to 2.78 Å. One N lies 0.31 Å from a 4-fold site of O, with 1 O at 1.54 Å and 4 Hf at 2.15 to 2.36 Å. Those two atoms are 2.44 Å apart. Of the host's other atoms, these have drawn apart: Hf–O from 2.05 to 2.89 Å."}}, {"method": "HSE06", "charge": 1, "stable_for_fermi_levels_eV": null, "net_spin_μB": 1, "structure": "One N lies on a 3-fold site of O, with 1 Li at 2.11 Å, 3 Hf at 2.14 to 2.23 Å and 3 O at 2.61 to 2.67 Å. One Li lies between the sites, with 4 O at 1.81 to 2.27 Å, 1 N at 2.11 Å and 3 Hf at 2.46 to 2.75 Å. Those two atoms are 2.11 Å apart. Its largest moments, in μB, are 0.84 on N.", "energy_eV": {"HSE06": -22.271}, "of_which_Kumagai_Oba_correction_eV": 0.124}, {"method": "HSE06", "charge": 0, "stable_for_fermi_levels_eV": [1.43, 5.63], "net_spin_μB": 0, "structure": "One N lies on a 4-fold site of O, with 1 Li at 2.08 Å, 4 Hf at 2.14 to 2.21 Å and 4 O at 2.61 to 2.74 Å. One Li lies between the sites, with 4 O at 1.80 to 2.16 Å, 1 N at 2.08 Å and 3 Hf at 2.41 to 2.79 Å. Those two atoms are 2.08 Å apart.", "energy_eV": {"HSE06": -20.857}, "of_which_Kumagai_Oba_correction_eV": 0, "nearest_atoms": ["N -0.91 -0.46 0.19", "Li 0.91 0.46 -0.19", "O 1.85 -0.97 -0.74", "O 1.28 1.54 -1.67", "Hf -0.48 0.97 1.71", "O 1.38 -0.09 1.84", "O 0.85 2.36 0.85", "Hf -2.50 -1.59 1.15", "Hf -2.08 0.51 -1.40", "Hf 0.06 -2.07 -0.99", "Hf 3.13 0.52 -1.51", "O -1.51 2.07 0.00", "O -3.31 -0.97 -0.71", "O -0.52 -0.61 -2.45", "O -1.44 -0.57 2.87", "O -1.47 -3.21 -0.02", "Hf 0.08 3.13 -0.99", "O 0.87 -2.74 0.88"], "next_state_found": {"method": "HSE06", "higher_by_eV": {"HSE06": 0.04}, "net_spin_μB": 0, "structure": "One Li lies between the sites, with 3 O at 1.79 to 1.94 Å, 1 N at 2.08 Å and 4 Hf at 2.52 to 2.73 Å. One N lies on a 4-fold site of O, with 1 Li at 2.08 Å, 4 Hf at 2.14 to 2.23 Å and 5 O at 2.61 to 2.76 Å. Those two atoms are 2.08 Å apart."}}, {"method": "HSE06", "charge": -1, "stable_for_fermi_levels_eV": null, "net_spin_μB": 1, "structure": "One Li lies between the sites, with 3 O at 1.81 to 2.03 Å, 1 N at 2.04 Å and 6 Hf at 2.51 to 2.81 Å. One N lies on a 4-fold site of O, with 1 Li at 2.04 Å, 4 Hf at 2.13 to 2.23 Å and 5 O at 2.62 to 2.76 Å. Those two atoms are 2.04 Å apart. Its largest moments, in μB, are 0.22 on Hf, 0.16 on Li, 0.12 on Hf and 0.10 on Hf.", "energy_eV": {"HSE06": -15.209}, "of_which_Kumagai_Oba_correction_eV": 0.045}, {"method": "HSE06", "charge": -2, "stable_for_fermi_levels_eV": [5.63, 5.69], "net_spin_μB": 0, "structure": "One Li lies between the sites, with 3 O at 1.81 to 2.14 Å, 1 N at 2.01 Å and 6 Hf at 2.52 to 2.76 Å. One N lies on a 4-fold site of O, with 1 Li at 2.01 Å, 4 Hf at 2.12 to 2.22 Å and 4 O at 2.63 to 2.70 Å. Those two atoms are 2.01 Å apart.", "energy_eV": {"HSE06": -9.6}, "of_which_Kumagai_Oba_correction_eV": 0.262, "nearest_atoms": ["Li -0.51 -0.45 -0.74", "N 0.51 0.45 0.74", "O -1.38 -1.78 0.13", "O -1.79 0.82 -0.92", "Hf 0.00 2.01 -0.61", "O 1.01 0.49 -1.90", "Hf -0.48 -1.05 1.96", "Hf 2.07 -0.70 -0.25", "Hf 1.69 1.45 2.33", "Hf -3.05 -0.67 -0.16", "O 2.92 -0.01 1.66", "O 1.10 3.03 0.98", "O 0.14 0.38 3.42", "Hf 0.01 -3.12 -0.75", "Hf 0.44 -1.12 -3.20", "O 1.08 -2.24 0.99", "O -1.33 -0.03 -3.52", "O -0.75 -2.70 -2.64", "O -2.28 -0.03 1.73"], "next_state_found": {"method": "HSE06", "higher_by_eV": {"HSE06": 0.04}, "net_spin_μB": 0, "structure": "One Li lies between the sites, with 4 O at 1.80 to 2.12 Å and 6 Hf at 2.55 to 2.81 Å. One N lies on a 4-fold site of O, with 4 Hf at 2.09 to 2.17 Å and 3 O at 2.57 to 2.68 Å. Those two atoms are 3.64 Å apart."}}, {"method": "HSE06", "charge": -3, "stable_for_fermi_levels_eV": null, "net_spin_μB": 1, "structure": "One Li lies between the sites, with 4 O at 1.81 to 2.07 Å and 6 Hf at 2.56 to 2.80 Å. One N lies on a 4-fold site of O, with 4 Hf at 2.08 to 2.20 Å and 3 O at 2.63 to 2.69 Å. Those two atoms are 2.95 Å apart. Its largest moments, in μB, are 0.27 on Hf.", "energy_eV": {"HSE06": -3.493}, "of_which_Kumagai_Oba_correction_eV": 0.6}, {"method": "HSE06", "charge": -4, "stable_for_fermi_levels_eV": null, "net_spin_μB": 0, "structure": "One Li lies between the sites, with 4 O at 1.81 to 2.06 Å and 6 Hf at 2.58 to 2.81 Å. One N lies on a 4-fold site of O, with 4 Hf at 2.08 to 2.19 Å and 3 O at 2.63 to 2.69 Å. Those two atoms are 2.97 Å apart.", "energy_eV": {"HSE06": 2.599}, "of_which_Kumagai_Oba_correction_eV": 1.144}], "search": {"charges_tried": [-6, -5, -4, -3, -2, -1, 0, 1, 2, 3, 4, 5, 6, 7, 8], "r2SCAN_relaxations_in_the_small_cell": 1026, "r2SCAN_relaxations_in_the_main_cell": 104, "HSE06_relaxations": 56}, "host_crystal": {"lattice": "relaxed in r²SCAN", "primitive_cell_Å": ["5.1140 0.0000 -0.0063", "0.0000 5.1815 0.0000", "-0.8642 0.0000 5.2243"], "atoms_Å": ["Hf 0.8923 0.2168 1.5230", "Hf 3.3574 4.9648 3.6950", "Hf 3.7896 2.8075 1.0828", "Hf 0.4602 2.3740 4.1351", "O -0.1845 3.8465 2.7241", "O 4.4343 1.3350 2.4938", "O 4.0022 1.2557 5.1060", "O 0.2476 3.9258 0.1120", "O 1.6318 0.8613 3.4243", "O 2.6180 4.3202 1.7937", "O 2.1859 3.4521 4.4058", "O 2.0639 1.7294 0.8121"], "static_permittivity_in_r2SCAN_xx_yy_zz": [19.8, 18.3, 15.0], "supercells": {"small": {"atoms": 96, "nearest_image_Å": 10.6}, "main": {"atoms": 144, "nearest_image_Å": 12.4, "matrix": [[-1, 2, -1], [1, 2, 1], [2, -1, -1]], "k_point": [0.23, -0.23, -0.208]}, "large": {"atoms": 288, "nearest_image_Å": 15.9}}}, "notes_on_the_results": {"notes_with_values_in_HSE06_unless_they_name_another_method": ["N_O–Li_i(+6) has a charge correction of 3.2 eV, so its energy is less sure.", "N_O–Li_i(+6) fits a point charge poorly, so its correction may be off by 0.3 eV, by a rough estimate.", "N_O–Li_i(+5) fits a point charge poorly, so its correction may be off by 0.2 eV, by a rough estimate.", "N_O–Li_i(-2) has more electrons than such parts usually hold, near the conduction band, so some may be the host's own.", "N_O(+6) has more of the host's atoms off their sites than at -1, so its further carriers may be held by the rearranged host as much as by the defect.", "N_O(+6) has a charge correction of 3.3 eV, so its energy is less sure.", "N_O(+6) fits a point charge poorly, so its correction may be off by 0.2 eV, by a rough estimate.", "N_O(+5) fits a point charge poorly, so its correction may be off by 0.2 eV, by a rough estimate.", "Li_i(-1) has more electrons than such parts usually hold, near the conduction band, so some may be the host's own.", "In HSE06 the host traps a hole by itself, 0.10 eV from the band's edge, so a further one that a defect holds no more than 0.05 eV deeper isn't counted."]}, "run_times": ["search of many r²SCAN relaxations, four at a time, in the small cell, 18 runs (96 to 97 atoms): 2,616 to 6,400 s each on 16 vCPUs (AMD EPYC, Intel Xeon).", "r²SCAN relaxation, in the main cell, 105 runs: 79 to 627 s each on 8 vCPUs (AMD EPYC, Intel Xeon).", "HSE06 band edges, in the primitive cell (12 atoms): 17 s on 32 vCPUs (AMD EPYC).", "r²SCAN band edges, in the primitive cell, 2 runs (12 atoms): 8 to 42 s each on 32 vCPUs (AMD EPYC).", "HSE06 relaxation, in the main cell, 57 runs: 7 to 30 s each on one H100.", "r²SCAN relaxation, in the large cell: 94 s on 32 vCPUs (AMD EPYC).", "r²SCAN relaxation, in the large cell, 8 runs: 7 to 18 s each on one H100.", "PBE0 relaxation, in the main cell, 9 runs: 6 to 13 s each on one H100.", "PBE0 band edges, in the primitive cell (12 atoms): 15 s on 32 vCPUs (AMD EPYC)."]}